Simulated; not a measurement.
{"formula": "Mg6InGa", "space_group": "P4/mmm", "property": "Bader charges", "method": {"name": "r²SCAN, with Bader's analysis of the density", "program": "our DFT code", "known_error": "In our tests on over 100 crystals, our DFT code's and VASP's mean charges of an element differed by 0.01 e in the median, and by about 0.3 e at most, in perchlorates, where our DFT code's match a calculation with all the electrons."}, "notes": ["Sites are numbered by element in the order of the structure's list, and are given only where an element's atoms differ by 0.05 e or more.", "A Bader charge is not an oxidation state: in a salt it's usually smaller, and in an alloy it also counts how the atoms share the space.", "Our own script averages the atoms' charges, and gives any maximum of the density on a bond between two like atoms of a non-metal or metalloid to those atoms.", "Electrons between the atoms, as in an electride, count as an atom's unless the density has a maximum there."], "structure": {"cell": {"a": 4.392, "c": 8.772}, "sites": [["Mg", "1a", 0, 0, 0], ["Mg", "1b", 0, 0, 0.5], ["Mg", "4i", 0, 0.5, 0.259], ["In", "1c", 0.5, 0.5, 0], ["Ga", "1d", 0.5, 0.5, 0.5]], "relaxed_in": "r²SCAN", "starting_structure": "a calculated one from the Alexandria database"}, "values": {"mean_charges_e": {"Mg": 1.13, "In": -3.2, "Ga": -3.57}, "charges_of_unlike_sites_e": {"Mg1": 1.2, "Mg2": 0.89, "Mg3": 1.17}, "mean_basin_volumes_Å3": {"Mg": 10.7, "In": 53.4, "Ga": 51.8}}, "ground_state": {"method": "r²SCAN", "program": "our DFT code", "energy_above_hull_meV_per_atom": 21, "magnetic_order": "none"}, "run_times": {"this_property": ["Our DFT code, r²SCAN single point with Bader charges (8 atoms, 512 k-points): 21 s on 4 vCPUs (AMD EPYC)."]}}